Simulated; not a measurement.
{"formula": "Sr11In3Al4", "space_group": "Fm-3m", "property": "Bader charges", "method": {"name": "r²SCAN, with Bader's analysis of the density", "program": "our DFT code", "known_error": "In our tests on over 100 crystals, our DFT code's and VASP's mean charges of an element differed by 0.01 e in the median, and by about 0.3 e at most, in perchlorates, where our DFT code's match a calculation with all the electrons."}, "notes": ["Sites are numbered by element in the order of the structure's list, and are given only where an element's atoms differ by 0.05 e or more.", "A Bader charge is not an oxidation state: in a salt it's usually smaller, and in an alloy it also counts how the atoms share the space.", "Our own script averages the atoms' charges, and gives any maximum of the density on a bond between two like atoms of a non-metal or metalloid to those atoms."], "caution": "Some of these results are doubtful; see the notes after them.", "values": {"mean_charges_e": null}, "structure": {"cell": {"a": 17.556}, "sites": [["Sr", "4a", 0, 0, 0], ["Sr", "4b", 0.5, 0.5, 0.5], ["Sr", "32f", 0.3689, 0.3689, 0.3689], ["Sr", "48h", 0, 0.1687, 0.1687], ["In", "24e", 0.2808, 0, 0], ["Al", "32f", 0.1952, 0.1952, 0.1952]], "relaxed_in": "r²SCAN", "starting_structure": "a calculated one from the Materials Project"}, "ground_state": {"method": "r²SCAN", "program": "our DFT code", "energy_above_hull_meV_per_atom": 4, "magnetic_order": "antiferromagnetic"}, "notes_on_the_results": {"notes": ["A run for this analysis departs from the ground state's: a moment differs by 0.26 μB. So one of the two isn't converged, or they are in different states. For that reason its figures, which follow, don't count as the crystal's values.", "Bader charges, in e, as each element's mean: Sr +1.19, In −2.60 and Al −1.31.", "Where an element's atoms differ, their charges by site are: Sr1 +0.50, Sr2 +1.19, Sr3 +1.27 and Sr4 +1.19.", "The atoms' regions have mean volumes, in Å³, of: Sr 26.7, In 71.9 and Al 41.8.", "The remaining notes are on the crystal's structure and ground state.", "DFT often gives a metal weak moments that the real one lacks, so this one's may not be real."]}, "run_times": {"this_property": ["Our DFT code, r²SCAN single point with Bader charges, 2 runs (72 atoms, 32 k-points, spin-polarised): 8.7 to 17 min each on 16 vCPUs (AMD EPYC)."]}}